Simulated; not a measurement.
{"formula": "K4PaPu3S8", "space_group": "R-3m", "property": "orbital make-up of the electronic states", "method": {"name": "r²SCAN+rVV10, with Löwdin's projections of the states", "program": "our DFT code", "known_error": "In our tests on 61 crystals, our DFT code and VASP agreed within 0.05 eV on a centre and 1 point on a share nine times in ten, but another choice of orbitals often changes a share by 10 to 60% of itself, and typically moves a centre by 0.1 eV, or by 0.3 for an early metal's d and 0.7 for a metal's p."}, "notes": ["Our DFT code projects the states on free atoms' orbitals, made orthogonal by Löwdin's method, and our own script averages over energy, so counts and shares are approximate.", "A shell's centre is the mean energy of the middle 80% of its filled states, over all its element's atoms, and its marks are the means around their 10% and 90% points. Its count includes its share of the bonds, so a formally empty shell has one too.", "Energies are from the Fermi level, and states are counted down to −12 eV, or −17 for K 3p, Pa 6d, Pu 6d and S 3p. A shell may have gaps between its marks, so its centre is a mean and needn't be a level. Weight in a distant band can pull a mark far out, and the centre too.", "In reality the 5f states of Pa and Pu are much changed by spin–orbit coupling and by correlation, which are left out, so their figures are only a rough guide.", "Densities of states are of both spins, and are converged to about 5%, except beside narrow peaks and in dips. Those at the Fermi level are averaged over about 0.1 eV, so beside a steep edge they take in its tail.", "The empty d shell of K isn't projected on, though those of Ca, Sr and Ba are. So the other atoms' figures take in part of that weight, and can read up to about a fifth higher than they would beside one of those three.", "The rest of the states lies in shells that aren't named, such as most elements' outer s, or in no orbital, as between the atoms. Most metals' empty p shells aren't projected on, so their neighbours' counts and shares take in part of that weight.", "The d shells of Pa and Pu are wide enough to take in part of the neighbours' states, so their weight in the filled states and at the Fermi level can be too high.", "The remaining notes are on the crystal's structure and ground state.", "Few compounds of Pa have been made, so a missing competing phase is likelier than usual.", "A partly filled 5f shell has several states in r²SCAN, and a calculation can end in one that is up to 0.1 eV per atom above the lowest, with another gap and another ranking of the magnetic orders.", "The ground state's moments on protactinium and plutonium are the spins alone, without the orbital moments that spin–orbit coupling brings. The real moments on protactinium and plutonium, and their order, may be quite different, or they may vanish.", "r²SCAN+rVV10 can give a metal moments that are too large, or that the real one lacks, and can choose the wrong order."], "caution": "The crystal's structure or ground state is in some doubt; see the notes after the results.", "values": {"filled_shells": {"K 3p": {"electrons_per_atom": 6.0, "centre_eV": -15.13, "lower_mark_eV": -15.4, "upper_mark_eV": -14.8}, "Pa 6d": {"electrons_per_atom": 2.3, "centre_eV": null, "lower_mark_eV": null, "upper_mark_eV": -3.2}, "Pa 5f": {"electrons_per_atom": 1.8, "centre_eV": -1.55, "lower_mark_eV": -3.8, "upper_mark_eV": -0.3}, "Pu 6d": {"electrons_per_atom": 1.9, "centre_eV": null, "lower_mark_eV": null, "upper_mark_eV": -3.2}, "Pu 5f": {"electrons_per_atom": 5.4, "centre_eV": -0.97, "lower_mark_eV": -2.3, "upper_mark_eV": -0.4}, "S 3p": {"electrons_per_atom": 4.7, "centre_eV": -3.85, "lower_mark_eV": -4.9, "upper_mark_eV": -3.1}}, "states_at_the_fermi_level_per_eV_per_atom": 0.64, "mean_states_per_eV_per_atom_in_ranges_from_the_fermi_level": {"−1.5 to 0 eV": 0.71, "−0.3 to 0 eV": 0.21, "0 to 0.3 eV": 0.44, "0 to 1.5 eV": 0.89}, "shares_at_the_fermi_level_percent": {"Pu 5f": 77, "Pa 5f": 10, "Pu 6d": 7, "Pa 6d": 2, "S 3p": 2, "the rest": 2}, "states_at_the_fermi_level_per_eV_per_atom_of_its_element": {"Pa 6d": 0.2, "Pa 5f": 1.05, "Pu 6d": 0.26, "Pu 5f": 2.63, "S 3p": 0.021}}, "structure": {"cell": {"a": 8.28, "c": 21.713}, "sites": [["K", "3a", 0, 0, 0], ["K", "9e", 0.5, 0, 0], ["Pa", "3b", 0, 0, 0.5], ["Pu", "9d", 0.5, 0, 0.5], ["S", "6c", 0, 0, 0.2361], ["S", "18h", 0.1623, 0.8377, 0.5688]], "relaxed_in": "r²SCAN+rVV10", "starting_structure": "a calculated one from the Alexandria database"}, "ground_state": {"method": "r²SCAN+rVV10", "program": "our DFT code", "energy_above_hull_meV_per_atom": 2, "magnetic_order": "ferromagnetic", "kind_of_order_is_decided_in_this_method": false}, "notes_on_the_results": {"notes": ["Part of Pa 6d lies far down, among the s bands, which pull its lower mark down to −13.6 eV, and can pull its centre too, which comes out at −5.73 eV, so neither is given as a value.", "Part of Pu 6d lies far down, among the s bands, which pull its lower mark down to −13.5 eV, and can pull its centre too, which comes out at −5.77 eV, so neither is given as a value.", "Within 1.5 eV of the Fermi level the density of states, per eV and atom and averaged over about 0.1 eV, is highest (1.51) at −0.60 eV. It stays above half of that from −0.72 to −0.48 eV. Unaveraged, it is under 0.002, as in a gap or a very light band, from about −0.37 to −0.07 eV.", "The remaining notes are on the crystal's structure and ground state.", "The magnetic order is undecided, since the lowest states are too close to rank with confidence.", "The ground state's Fermi level lies less than 0.1 eV above a gap of about 0.3 eV, with 1 electron between them for every 16 atoms. r²SCAN puts the filled 5f levels of protactinium and plutonium too high and the empty ones too low, which can close a gap, and then makes its magnetic order unreliable."]}, "run_times": {"this_property": ["Our DFT code, r²SCAN+rVV10 single point with density of states (16 atoms, 5×5×5 k-mesh, 10×10×10 k-mesh for the density of states, spin-polarised): 3.2 min on 16 vCPUs (Intel Xeon)."]}}